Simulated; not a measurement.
{"material": "amorphous Al₀.₉Si₀.₁O₁.₅₅ on 4H-SiC", "family": "amorphous insulators on GaN and silicon carbide", "design": {"channel": "4H-SiC", "host": "Al", "guest": "Si", "share": 0.1, "nitrogen": 0}, "what": "one cell of amorphous Al₀.₉Si₀.₁O₁.₅₅", "formula": "Al44O76Si5", "method": "Quenched from the melt with the learned potential PET-MAD, which also gave the vibrations, and relaxed with its cell in r²SCAN (our DFT code). The gap with vibrations is from one snapshot, so its difference from the gap at rest is noisy. A gap is at Γ. It passes over one filled level for every 20 anions, and up to as many empty ones that are spread over fewer than ten atoms. Our DFT code is version 0.2.0, and VASP is version 6.6.1, in our patched build r10. PET-MAD gives forces in two ways, as the gradient of its energy and by a quicker direct prediction, which needn't agree with it. This cell was quenched with the gradient, and the glasses in the method's own check against measurements with the direct forces. The optical permittivity is from r²SCAN in VASP.", "check_against_measurements": {"summary": "Barriers for holes were compared with 18 photoemission values from three groups, mostly of simple oxides on GaN. A change of insulator within one group's values was 0.63 eV off, against 1.03 eV for predicting no change, but among the metal oxides alone it was hardly better than predicting no change. Barriers for electrons failed the same check (1.6 eV off, no better than no change), and oxynitrides, the interface's own dipole and the other properties are unchecked.", "properties": {"barrier for holes": {"bar": "missed, with an error in a change of 0.63 eV, where 0.5 was allowed and predicting no change gives 1.03", "least_change_taken_as_resolved": "0.65 eV"}}, "failed": {"barrier for electrons": "an error in a change of 1.63 eV, against a bar of 0.50 and 1.60 for predicting no change"}}, "known_limit": "Against 12 measured cases on GaN and SiC, ten of this method's conduction edges were within about 0.8 eV, as often high as low. MgO's was about 3 eV too low, and that of an oxide of Al and Ti 1.5 eV too high. So a change in the barrier for electrons between insulators was no better than predicting none.", "caveats": ["By our own rule, a cell is partly crystallised if its cations' strongest Bragg peak is over half a perfect crystal's. Glassy ones have 0.15 to 0.4 of it, and some lie between.", "The hybrid's gaps of these glasses can miss those of real films by about 2 eV either way. Silica's is 9.9 eV against a measured 8.9 (Afanas'ev and Stesmans, 2000), and MgO's barriers on GaN are 2.3 eV for holes and 0.1 for electrons, against a measured 1.2 and 2.8 (Supardan and colleagues, 2019)."], "quench_ps": 14.1, "partly_crystallised": false, "density_g_cm3": 2.892, "optical_permittivity_zz": 2.617, "gap_ev": {"r2scan": 4.206, "hse06": 5.274, "dielectric_dependent_pbe0": 7.341, "dielectric_dependent_pbe0_with_vibrations": 7.022}, "cations": {"Al": {"anions_around": 4.523, "median_bond_angstrom": 1.807}, "Si": {"anions_around": 4.0, "median_bond_angstrom": 1.626}}, "largest_force_left_ev_angstrom": 0.039, "structure_from_learned_potential": {"lattice_angstrom": [[11.378, 0.0, 0.0], [0.0, 11.378, 0.0], [0.0, 0.0, 11.378]], "sites_fractional": [["O", 0.4646, 0.0096, 0.076], ["O", 0.8293, 0.1363, 0.5855], ["O", 0.9251, 0.5872, 0.3831], ["O", 0.6083, 0.6155, 0.7903], ["Al", 0.2491, 0.2693, 0.5432], ["Si", 0.011, 0.3567, 0.5096], ["Al", 0.0201, 0.9305, 0.3359], ["Al", 0.0523, 0.5093, 0.0452], ["O", 0.3249, 0.8471, 0.0922], ["O", 0.5299, 0.752, 0.088], ["Al", 0.1864, 0.3773, 0.8546], ["Al", 0.3995, 0.3949, 0.6828], ["Si", 0.5481, 0.9035, 0.5505], ["O", 0.8054, 0.6863, 0.6044], ["O", 0.9915, 0.0287, 0.4478], ["O", 0.0324, 0.8183, 0.8342], ["O", 0.2382, 0.639, 0.5059], ["Al", 0.8512, 0.5691, 0.5207], ["Al", 0.3417, 0.5399, 0.4375], ["Al", 0.0559, 0.0203, 0.077], ["O", 0.1654, 0.404, 0.0089], ["Al", 0.8019, 0.5775, 0.2876], ["Al", 0.3114, 0.1766, 0.811], ["Al", 0.7684, 0.4334, 0.0558], ["O", 0.5151, 0.3646, 0.3557], ["Al", 0.0817, 0.8034, 0.9968], ["Al", 0.3041, 0.9949, 0.0212], ["Al", 0.8952, 0.4224, 0.8334], ["O", 0.735, 0.4368, 0.806], ["O", 0.7871, 0.2837, 0.0042], ["O", 0.3502, 0.2379, 0.6722], ["O", 0.8165, 0.039, 0.8721], ["O", 0.2369, 0.8836, 0.3781], ["Al", 0.2218, 0.1328, 0.2588], ["O", 0.5145, 0.5321, 0.1868], ["Si", 0.3991, 0.742, 0.0208], ["O", 0.62, 0.025, 0.5513], ["O", 0.3667, 0.0463, 0.8753], ["Al", 0.4802, 0.3343, 0.9716], ["Si", 0.6055, 0.4713, 0.7626], ["O", 0.6082, 0.3736, 0.0622], ["O", 0.7108, 0.5409, 0.4436], ["O", 0.5607, 0.194, 0.9464], ["Al", 0.4932, 0.7262, 0.7592], ["Al", 0.7595, 0.8056, 0.6813], ["Al", 0.4963, 0.0746, 0.2173], ["Al", 0.024, 0.6632, 0.2724], ["O", 0.491, 0.5727, 0.4475], ["Al", 0.0402, 0.2275, 0.7461], ["O", 0.0234, 0.0667, 0.722], ["O", 0.3879, 0.6542, 0.6838], ["O", 0.0013, 0.1464, 0.0241], ["O", 0.1851, 0.2812, 0.2218], ["O", 0.9593, 0.8906, 0.0498], ["O", 0.348, 0.6981, 0.2801], ["O", 0.7579, 0.0909, 0.1024], ["O", 0.6104, 0.9414, 0.934], ["O", 0.9451, 0.2598, 0.427], ["Al", 0.866, 0.8215, 0.1513], ["O", 0.7392, 0.8433, 0.0726], ["Al", 0.5901, 0.425, 0.4725], ["Al", 0.3675, 0.5728, 0.1938], ["Al", 0.0238, 0.6627, 0.8159], ["O", 0.168, 0.217, 0.8253], ["O", 0.397, 0.3495, 0.1123], ["O", 0.3659, 0.0564, 0.2936], ["O", 0.7639, 0.7823, 0.8389], ["Al", 0.6203, 0.6275, 0.1337], ["O", 0.6793, 0.6798, 0.2685], ["O", 0.0457, 0.78, 0.3821], ["O", 0.2433, 0.1469, 0.442], ["O", 0.8901, 0.5861, 0.8156], ["O", 0.7756, 0.1126, 0.3779], ["O", 0.894, 0.6781, 0.1872], ["Al", 0.2588, 0.2877, 0.0735], ["O", 0.4985, 0.4077, 0.8328], ["O", 0.9157, 0.4553, 0.9939], ["O", 0.1134, 0.4087, 0.4286], ["Al", 0.2549, 0.8065, 0.2348], ["Al", 0.3187, 0.0049, 0.4374], ["O", 0.1612, 0.9428, 0.9902], ["O", 0.4242, 0.7788, 0.8882], ["Al", 0.1675, 0.7791, 0.4861], ["O", 0.0414, 0.3899, 0.7981], ["O", 0.1308, 0.8657, 0.6021], ["O", 0.3279, 0.4095, 0.5357], ["O", 0.0756, 0.5242, 0.2017], ["O", 0.3369, 0.286, 0.9199], ["Al", 0.2486, 0.5978, 0.6669], ["Al", 0.7625, 0.9076, 0.9297], ["O", 0.1078, 0.6278, 0.7007], ["Al", 0.6643, 0.2161, 0.0695], ["Al", 0.5256, 0.3695, 0.2071], ["Al", 0.5114, 0.0536, 0.9303], ["Al", 0.7508, 0.6288, 0.8683], ["O", 0.339, 0.6186, 0.0479], ["O", 0.5452, 0.4488, 0.6345], ["O", 0.7097, 0.5847, 0.0117], ["Al", 0.5931, 0.8968, 0.0921], ["Al", 0.6045, 0.6656, 0.4077], ["O", 0.658, 0.2964, 0.5242], ["O", 0.2737, 0.4594, 0.7529], ["Al", 0.8708, 0.1663, 0.9547], ["O", 0.6108, 0.9675, 0.236], ["O", 0.7661, 0.4583, 0.2053], ["O", 0.8744, 0.9258, 0.2654], ["O", 0.0955, 0.2765, 0.6011], ["O", 0.5704, 0.2045, 0.1967], ["Al", 0.7564, 0.0305, 0.2448], ["Al", 0.867, 0.0731, 0.726], ["O", 0.9214, 0.4421, 0.576], ["O", 0.4118, 0.942, 0.5388], ["O", 0.2611, 0.1269, 0.0959], ["Al", 0.6855, 0.1542, 0.5129], ["O", 0.8913, 0.2304, 0.801], ["O", 0.1174, 0.7659, 0.171], ["Al", 0.0296, 0.9095, 0.704], ["Al", 0.1561, 0.4186, 0.2843], ["Si", 0.8986, 0.1305, 0.4577], ["O", 0.2939, 0.484, 0.298], ["O", 0.0748, 0.646, 0.9673], ["O", 0.8648, 0.919, 0.6743], ["O", 0.5886, 0.8338, 0.6784], ["O", 0.1038, 0.0227, 0.2319], ["O", 0.5931, 0.8089, 0.4565]]}, "structure_after_r2scan": {"lattice_angstrom": [[11.752, 0.031, -0.037], [0.031, 11.07, 0.07], [-0.037, 0.07, 11.228]], "sites_fractional": [["O", 0.4645, 0.0013, 0.0759], ["O", 0.8252, 0.1412, 0.5859], ["O", 0.9231, 0.5863, 0.3854], ["O", 0.6031, 0.6192, 0.7832], ["Al", 0.2412, 0.2826, 0.537], ["Si", 0.0139, 0.3547, 0.5162], ["Al", 0.0095, 0.9368, 0.3338], ["Al", 0.0512, 0.4998, 0.0501], ["O", 0.3294, 0.836, 0.0955], ["O", 0.5355, 0.7439, 0.0843], ["Al", 0.1881, 0.3805, 0.8582], ["Al", 0.395, 0.4005, 0.6808], ["Si", 0.548, 0.9117, 0.5477], ["O", 0.8005, 0.6842, 0.6042], ["O", 0.9809, 0.0314, 0.4491], ["O", 0.0298, 0.8152, 0.8366], ["O", 0.2363, 0.6469, 0.5009], ["Al", 0.8475, 0.565, 0.5217], ["Al", 0.3469, 0.5623, 0.4256], ["Al", 0.0613, 0.0206, 0.0772], ["O", 0.1679, 0.4019, 0.0143], ["Al", 0.8027, 0.5843, 0.2889], ["Al", 0.3095, 0.1776, 0.8112], ["Al", 0.7721, 0.4364, 0.0523], ["O", 0.5201, 0.348, 0.3642], ["Al", 0.0844, 0.7963, 0.0011], ["Al", 0.3048, 0.9872, 0.0225], ["Al", 0.8987, 0.4139, 0.8342], ["O", 0.7312, 0.4464, 0.7995], ["O", 0.775, 0.2886, 0.9923], ["O", 0.3432, 0.2417, 0.6704], ["O", 0.8109, 0.0425, 0.8721], ["O", 0.2459, 0.8763, 0.3783], ["Al", 0.2237, 0.1277, 0.2642], ["O", 0.5213, 0.529, 0.2], ["Si", 0.4072, 0.7357, 0.0195], ["O", 0.6142, 0.0387, 0.5436], ["O", 0.3633, 0.0423, 0.8752], ["Al", 0.4754, 0.3391, 0.9734], ["Si", 0.6002, 0.4715, 0.7596], ["O", 0.6013, 0.3753, 0.0632], ["O", 0.7118, 0.5469, 0.4382], ["O", 0.5527, 0.1937, 0.9436], ["Al", 0.4905, 0.7293, 0.7535], ["Al", 0.7583, 0.8095, 0.6755], ["Al", 0.4955, 0.0663, 0.2184], ["Al", 0.0244, 0.6615, 0.2733], ["O", 0.4974, 0.5753, 0.4446], ["Al", 0.0428, 0.2274, 0.7586], ["O", 0.0169, 0.068, 0.7325], ["O", 0.3859, 0.6563, 0.679], ["O", 0.9952, 0.1463, 0.0259], ["O", 0.1868, 0.2773, 0.2223], ["O", 0.9706, 0.8876, 0.0593], ["O", 0.352, 0.6774, 0.2833], ["O", 0.7598, 0.1007, 0.1008], ["O", 0.6073, 0.9415, 0.9296], ["O", 0.9436, 0.2671, 0.4267], ["Al", 0.8652, 0.8244, 0.1471], ["O", 0.7432, 0.8485, 0.0661], ["Al", 0.5894, 0.4302, 0.4727], ["Al", 0.3737, 0.5465, 0.1865], ["Al", 0.0252, 0.6558, 0.8143], ["O", 0.1705, 0.2147, 0.8335], ["O", 0.3944, 0.3625, 0.1189], ["O", 0.3702, 0.0542, 0.2973], ["O", 0.761, 0.7789, 0.8316], ["Al", 0.6282, 0.6138, 0.1337], ["O", 0.684, 0.6896, 0.262], ["O", 0.0441, 0.7856, 0.38], ["O", 0.242, 0.1473, 0.4408], ["O", 0.8935, 0.5809, 0.8141], ["O", 0.773, 0.1226, 0.3748], ["O", 0.8974, 0.6786, 0.1868], ["Al", 0.2627, 0.2866, 0.0774], ["O", 0.4955, 0.4127, 0.834], ["O", 0.9177, 0.4467, 0.0004], ["O", 0.1237, 0.395, 0.438], ["Al", 0.26, 0.7907, 0.2377], ["Al", 0.3203, 0.003, 0.4408], ["O", 0.1645, 0.9378, 0.9942], ["O", 0.4261, 0.7816, 0.8858], ["Al", 0.1617, 0.7862, 0.4861], ["O", 0.0461, 0.3935, 0.8065], ["O", 0.1259, 0.8765, 0.6012], ["O", 0.325, 0.4251, 0.5366], ["O", 0.071, 0.5151, 0.2093], ["O", 0.3376, 0.2861, 0.9254], ["Al", 0.2494, 0.5986, 0.6616], ["Al", 0.7519, 0.9063, 0.9186], ["O", 0.1134, 0.6311, 0.6995], ["Al", 0.6566, 0.2191, 0.0619], ["Al", 0.5285, 0.3627, 0.2133], ["Al", 0.504, 0.0499, 0.9281], ["Al", 0.7505, 0.6187, 0.8525], ["O", 0.3529, 0.6061, 0.0417], ["O", 0.5394, 0.4431, 0.6325], ["O", 0.7122, 0.5836, 0.0031], ["Al", 0.5971, 0.8905, 0.0894], ["Al", 0.6065, 0.6715, 0.3998], ["O", 0.6802, 0.3161, 0.5274], ["O", 0.2741, 0.4623, 0.7575], ["Al", 0.8618, 0.1626, 0.9685], ["O", 0.6154, 0.9654, 0.232], ["O", 0.7549, 0.4693, 0.201], ["O", 0.8688, 0.9296, 0.264], ["O", 0.0936, 0.2713, 0.6091], ["O", 0.5673, 0.1991, 0.1922], ["Al", 0.7531, 0.0346, 0.2437], ["Al", 0.8666, 0.0793, 0.728], ["O", 0.9285, 0.4442, 0.5821], ["O", 0.4141, 0.9447, 0.5449], ["O", 0.2645, 0.1216, 0.0994], ["Al", 0.6863, 0.168, 0.5098], ["O", 0.894, 0.2407, 0.8044], ["O", 0.1275, 0.7504, 0.173], ["Al", 0.0251, 0.9098, 0.7059], ["Al", 0.1602, 0.4143, 0.2898], ["Si", 0.8919, 0.1368, 0.4573], ["O", 0.2954, 0.4728, 0.3012], ["O", 0.0747, 0.6369, 0.9682], ["O", 0.8644, 0.9214, 0.6736], ["O", 0.5899, 0.8395, 0.675], ["O", 0.1024, 0.0229, 0.2354], ["O", 0.5906, 0.8178, 0.4496]]}, "run_times": ["r²SCAN and HSE06 on the channel's crystal in our DFT code (8 atoms): 8 s on 16 vCPUs (Intel Xeon).", "melt and quench of the insulator on the channel with PET-MAD, 10 runs (292 atoms): 737 to 6,252 s each on 16 vCPUs (AMD EPYC, Intel Xeon).", "r²SCAN relaxation of the stack in our DFT code, 10 runs (388 atoms): 120 to 407 s each on 16 vCPUs (AMD EPYC, Intel Xeon).", "melt, quench and vibrations of the glass with PET-MAD, on its energy's gradient, 6 runs (125 atoms): 4,463 to 4,611 s each on 4 vCPUs (AMD EPYC).", "r²SCAN relaxation of the glass in our DFT code, 6 runs (125 atoms): 143 to 1,448 s each on 16 vCPUs (AMD EPYC, Intel Xeon).", "levels of the glass in our DFT code, once with HSE06 and twice with dielectric-dependent PBE0, 6 runs (125 atoms): 157 to 767 s each on 16 vCPUs (AMD EPYC, Intel Xeon)."]}